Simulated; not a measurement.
{"formula": "LiOsO3", "space_group": "R-3c", "property": "surface energy and band edges", "of": {"face": "(0 0 0 1)", "termination": "half a plane of Os, with LiO3 at 1.10 Å beneath it as cut"}, "method": {"name": "r²SCAN on a slab", "program": "dft"}, "notes": ["The cut leaves half of one plane on each side, and a face that ends in a whole plane can have very different values.", "The cut breaks 13.3 Os–O (1.94 Å) bonds per nm², besides 26.6 Li–O (2.72 Å) contacts, for the two new faces together.", "The slab is bare and stoichiometric. A learned potential (PET-OMat) chose its cut and starting positions, from which r²SCAN relaxed it, with its middle held.", "The values leave out spin–orbit coupling.", "The remaining notes are on the crystal's structure and ground state.", "A real form can lie above another if it is made at high pressure or temperature. DFT can also misrank two forms, as r²SCAN puts rutile above anatase, and hcp Co above bcc.", "With spin–orbit coupling a gap in r²SCAN is usually too narrow, so it needn't be nearer the real one than the gap without.", "The magnetic orders were compared without spin–orbit coupling, which is strong on Os, and can change which is lowest.", "r²SCAN can choose the wrong magnetic order, or give one to a crystal that really has none."], "caution": "Some of these results are doubtful; see the notes after them.", "structure": {"cell": {"a": 5.1, "c": 13.145}, "sites": [["Li", "6a", 0, 0, 0.25], ["Os", "6b", 0, 0, 0], ["O", "18e", 0.3744, 0, 0.25]], "relaxed_in": "r²SCAN", "starting_structure": "a calculated one from the Materials Project", "slab": {"atoms": 100, "thickness_A": 21.9, "surface_cell": {"a": 5.1, "b": 8.83, "gamma": 90.0}}}, "values": {"surface_energy_J_per_m2": null, "ionisation_energy_eV": null, "electron_affinity_eV": null}, "ground_state": {"method": "r²SCAN", "program": "dft", "energy_above_hull_meV_per_atom": 7, "magnetic_order": "antiferromagnetic"}, "notes_on_the_results": {"notes": ["More than 3.5 Å below the face, neighbouring atoms move 0.5 Å against each other as the slab relaxes, so it may no longer be a piece of this crystal. So its figures are unreliable, and none is given as a value.", "The remaining notes are on the crystal's structure and ground state.", "The crystal lies 7 meV per atom above another structure of this formula, one from the Materials Project in space group R3c.", "Without a U, the gap in r²SCAN of a compound with moments on an open d shell can be several times too narrow."], "on_the_method": {"known_error": "None applies, since it gives no value."}}, "run_times": {"this_property": ["The learned potential PET-OMat, first guess at the structure, which DFT may not use (10 atoms): 7 s on 4 vCPUs (Intel Xeon).", "The learned potential PET-OMat, screening and relaxations of candidate slabs, 3 runs (at most 96 atoms): from 2.2 min (1 face) to 7.7 min (14 faces) on 16 vCPUs, summing to 12 min.", "r²SCAN single point, 27 runs (spin-polarised): from 13 s (20 atoms, 216 k-points) to 10 min (100 atoms, 77 k-points, cell with vacuum) on 16 vCPUs, summing to 72 min.", "r²SCAN single point, 3 runs (10 atoms, spin-polarised): from 22 s (360 k-points) to 23 s (324 k-points) on 4 vCPUs (AMD EPYC), summing to 68 s.", "r²SCAN relaxation in a fixed cell, 17 runs (spin-polarised, cell with vacuum): from 26 s (30 atoms, 25 k-points, 6 steps) to 14 min (100 atoms, 35 k-points, 11 steps) on 16 vCPUs, summing to 47 min.", "r²SCAN single point with band energies, 3 runs (spin-polarised, cell with vacuum): from 3.7 min (50 atoms, 121 k-points, bands at 38 k-points) to 7.0 min (100 atoms, 24 k-points, bands at 29 k-points) on 16 vCPUs, summing to 16 min.", "r²SCAN single point with band energies, 2 runs (10 atoms, bands at 1 k-point, spin-polarised): 5 s (4×4×4 k-mesh) and 8 s (6×6×6 k-mesh) on 4 vCPUs (AMD EPYC).", "HSE06 single point with band energies (10 atoms, 4×4×4 k-mesh, bands at 7 k-points, spin-polarised): 21 s on 16 vCPUs (AMD EPYC).", "Together these used 39 vCPU-hours.", "These runs were for 7 cuts of its faces together."]}}